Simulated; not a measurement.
{"property": "XPS core-level shifts at a defect", "host": "SiGe, ordered as zinc blende (the real alloy is random)", "formula": "SiGe", "space_group": "F-43m", "defect": "Sn on a site of Ge next to an interstitial H", "symbol": "Sn_Ge–H_i(-1)", "charge": -1, "series": ["Core-level shifts of Sn in SiGe, ordered as zinc blende (the real alloy is random)", "Core-level shifts of the host's atoms around a guest on a site of Ge next to an interstitial H in SiGe, ordered as zinc blende (the real alloy is random)"], "method": "Every value is calculated by DFT, and not measured, in the plane-wave PAW program VASP 6.6.1. The cell has 216 sites, on a lattice from r²SCAN in our DFT code, with one mean-value k-point, a cutoff of 410 eV, a finer grid for the density than usual and the PAW files Ge_GW, H, Si_GW and Sn_d. The Ge that gets a hole has Ge_d_GW instead, whose d shell is in the valence, both with the hole and without, but not in the relaxation or the table of atoms. The start is the lowest state of this charge in an earlier search of many sites, shapes and spins, in r²SCAN and HSE06. Its relaxation is in the meta-GGA r²SCAN, as a closed shell. That state's bonds, charges and core levels are used to choose at most three atoms, within 5.5 Å of the defect. On that structure, r²SCAN, the screened hybrid HSE06 and the GGA PBEsol give each one's binding energy as the difference of two total energies (ΔSCF), without and with a whole core hole. Its electron leaves the cell, the valence electrons relax, and the atoms and the other core electrons are held. The hole has no spin, and there is no spin–orbit coupling. Such an energy holds a constant of the PAW file, so only its shift is given, from a reference in the same supercell. Our own code aligns each cell with the perfect one by its far atoms' core levels, and takes out the potential of a charged defect's images, as Kumagai and Oba's point charges (Phys. Rev. B 89, 195205) in the crystal's calculated static permittivity. Bader charges are from critic2, with the smooth valence density summed in the whole density's basins, so they can differ from all-electron ones. The warm-ups start from neutral atoms' density, which in a charged cell draws a harmless warning from VASP's mixer (BRMIX).", "definitions": "A positive shift is to a higher binding energy. It's that between two peaks of one sample, with one Fermi level, in the limit of few defects. A defect that moves the Fermi level also moves all the peaks together, which isn't counted. A charged defect's own potential is counted, with no screening by free carriers or by a nearby defect of the other sign. The initial-state part is from the Kohn–Sham core level in the ground state, and the screening part is the rest, which is negative where the electrons screen the hole better than at the reference. The final state is the one that an SCF with a closed shell reached, and there are no satellites, widths or intensities. Few atoms lie beside a dilute defect, so a shift doesn't show that its peak could be seen. A small v is a vacancy.", "lab_check": "This method missed its lab check, whose mark was a mean miss of 25%. On 36 shifts of a host's atom with one or two known bonds changed, r²SCAN's mean miss was 0.63 eV, or 56% of the measured shifts' mean size (59% in HSE06 and 52% in PBEsol). Of the 34 that were measured at 0.3 eV or more, it gave 33 the right sign and 1 almost no shift, but it gave the smaller shift of Si–H in silicon the wrong sign. All are lines of O, C, Si, Ge or As, so no metal's line was checked, and none was measured at a lone defect in a bulk crystal. They are of the same bond at a surface, at an interface or in a film, where its strain, screening and charge differ. Our shift was too large in 13 of the 14 where our defect was charged (mostly O–H), and too small in 15 of the 22 where it was neutral. On 6 shifts between two forms of a guest, mostly in heavily doped or implanted samples, r²SCAN's mean miss was 2.55 eV (89%), with every sign right. Most of that miss is from two shifts in SiO₂ between forms of opposite charge, which it made about 2.5 times too large.", "known_error": "In our tests in r²SCAN, a cell about twice as large moved 35 shifts at 16 charged defects by a mean 0.02 eV (1.5% of their mean size) and at most 0.08, and 12 shifts at 6 neutral ones by a mean 0.04 eV (6%) and at most 0.15, at a deep defect in silicon. A cutoff of 600 eV with harder PAW files for the light elements moved 20 shifts by a mean 0.01 eV (0.7%). Like atoms' core levels in the perfect cells differ by up to 0.04 eV, and mostly by under 0.01, so a shift of under 0.1 eV means little. Searching 61 defects again, with three times the random moves, found a lower state at 7 of their 183 stable charges (4%).", "notes": ["H has no core level.", "Of the reference Sn_Ge(0): In the search for starts, the same atoms had a lower state as another defect, so this one is metastable.", "With one k-point, atoms that should be alike beside a deep defect in silicon can differ in their places and shifts, and the most shifted of them is the one given. This host's narrow gap probably gives it the same error.", "In our tests on a few gas molecules, the frozen core of this PAW file for Si made Si 2p shifts about 10% larger than all-electron ΔSCF's in PySCF with bonds to F or Cl, and about 20% with bonds to O."], "lines": [{"line": "Sn 3d", "atom": "Sn2", "which": "the defect's own Sn", "neighbours_in_r²SCAN": "4 Si at 2.56 to 2.72 Å", "against": "the line of Sn_Ge(0) in the same crystal", "shift_eV": {"r²SCAN": -0.71, "HSE06": -0.72, "PBEsol": -0.64}, "agreement_between_methods": "The three methods agree on the sign. They span 0.08 eV, or 12% of their mean size.", "parts_in_r²SCAN_eV": {"initial_state": -0.63, "screening": -0.08}, "alignment_and_images_included_in_r²SCAN_eV": -0.18, "reference_sites_in_r²SCAN": [{"neighbours": "4 Si at 2.54 Å"}]}, {"line": "Si 2p", "atom": "Si3", "which": "the Si whose bonds the defect changes most, or one of several such, which is on or near a site of its own, 1.6 Å from the nearest part of the defect", "neighbours_in_r²SCAN": "1 H at 1.60 Å, 3 Ge at 2.38 Å and 1 Sn at 2.72 Å", "against": "the line of Si in the perfect crystal", "shift_eV": {"r²SCAN": -0.52, "HSE06": -0.52, "PBEsol": -0.5}, "agreement_between_methods": "The three methods agree on the sign. They span 0.02 eV, or 4% of their mean size.", "parts_in_r²SCAN_eV": {"initial_state": -0.59, "screening": 0.07}, "alignment_and_images_included_in_r²SCAN_eV": -0.15, "reference_sites_in_r²SCAN": [{"neighbours": "4 Ge at 2.40 Å", "Bader_charge_e": 0.35}]}, {"line": "Ge 2p", "atom": "Ge10", "which": "of the Ge at and around the defect, the one with the largest initial-state shift, which is on or near a site of its own, 2.7 Å from the nearest part of the defect", "neighbours_in_r²SCAN": "4 Si at 2.38 to 2.40 Å", "against": "the line of Ge in the perfect crystal", "shift_eV": {"r²SCAN": -0.47, "HSE06": -0.48, "PBEsol": -0.42}, "agreement_between_methods": "The three methods agree on the sign. They span 0.06 eV, or 13% of their mean size.", "parts_in_r²SCAN_eV": {"initial_state": -0.41, "screening": -0.06}, "alignment_and_images_included_in_r²SCAN_eV": -0.15, "reference_sites_in_r²SCAN": [{"neighbours": "4 Si at 2.40 Å", "Bader_charge_e": -0.35}]}], "structure_in_r²SCAN": {"shape": "One H lies between the sites, with 1 Si at 1.60 Å. One Sn lies on a 4-fold site of Ge, with 4 Si at 2.56 to 2.72 Å. Those two atoms are 4.32 Å apart.", "largest_force_eV_per_Å": 0.03, "triplet_above_the_closed_shell_at_this_structure_and_k_point_eV": 1.04, "nearest_and_most_shifted_atoms": {"columns": "atom, x, y and z (Å from the defect's middle), and initial-state shift (eV; Ge 2p, Si 2p and Sn 3d) from its own site in the perfect crystal, or for one of the defect's own atoms from its reference. The initial-state shifts of Ge are rough here, with the d shell frozen, which has moved them by up to 0.6 eV, or more than their size", "rows": ["H1 -1.248 1.247 -1.247 –", "Sn2 1.248 -1.247 1.247 -0.63", "Si3 -0.325 0.325 -0.325 -0.59", "Si4 -2.773 2.773 0.026 -0.31", "Si5 -2.773 -0.026 -2.774 -0.31", "Si6 0.026 2.774 -2.774 -0.31", "Si7 2.820 0.025 2.820 -0.46", "Si8 -0.025 -2.820 2.819 -0.46", "Si9 2.820 -2.820 -0.025 -0.46", "Ge10 -1.424 1.425 1.475 -0.50", "Ge11 -1.424 -1.475 -1.425 -0.50", "Ge12 1.475 1.425 -1.425 -0.50", "Ge13 -4.141 1.367 -1.368 -0.22", "Ge14 -1.367 4.141 -1.368 -0.22", "Ge15 -1.367 1.367 -4.142 -0.22", "Ge16 4.200 1.384 1.419 -0.25"]}, "references": {"Sn_Ge(0)": "One Sn lies on a 4-fold site of Ge, with 4 Si at 2.54 Å."}, "primitive_cell_Å": ["2.7734 -2.7734 0.0000", "-2.7734 0.0000 -2.7734", "2.7734 2.7734 0.0000"], "supercell_matrix": [[3, 6, 3], [3, 0, 3], [3, 0, -3]], "nearest_image_Å": 16.6}, "run_times": ["r²SCAN relaxation in VASP, with core levels and a triplet's single point, 2 runs (216 to 217 atoms): 1,341 to 2,463 s each on 16 vCPUs (AMD EPYC, Intel Xeon).", "r²SCAN relaxation of the perfect cell in VASP, with core levels (216 atoms): 697 s on 16 vCPUs (AMD EPYC).", "r²SCAN single point in VASP, and its Bader charges in critic2, 3 runs (216 to 217 atoms): 657 to 859 s each on 16 vCPUs (AMD EPYC).", "r²SCAN single points without a core hole and with each, in VASP, from a semilocal warm-up, 5 runs (216 to 217 atoms): 925 to 1,233 s each on 16 vCPUs (AMD EPYC, Intel Xeon).", "HSE06 single point without a core hole, in VASP, from a semilocal warm-up, 5 runs (216 to 217 atoms): 1,304 to 2,374 s each on 16 vCPUs (AMD EPYC, Intel Xeon).", "HSE06 single point with a core hole, in VASP, from a semilocal warm-up, 6 runs (216 to 217 atoms): 1,479 to 3,137 s each on 16 vCPUs (AMD EPYC, Intel Xeon).", "PBEsol single points without a core hole and with each, in VASP, from a semilocal warm-up, 5 runs (216 to 217 atoms): 280 to 679 s each on 16 vCPUs (AMD EPYC, Intel Xeon).", "PBEsol single point without a core hole, in VASP, from a semilocal warm-up (216 atoms): 227 s on 16 vCPUs (Intel Xeon)."]}